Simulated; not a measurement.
{"formula": "Y2TiNi3Ge4", "space_group": "P-4m2", "property": "orbital make-up of the electronic states", "method": {"name": "r²SCAN, with Löwdin's projections of the states", "program": "our DFT code", "known_error": "In our tests on 61 crystals, our DFT code and VASP agreed within 0.05 eV on a centre and 1 point on a share nine times in ten, but another choice of orbitals often changes a share by 10 to 60% of itself, and typically moves a centre by 0.1 eV, or by 0.3 for an early metal's d and 0.7 for a metal's p."}, "notes": ["Our DFT code projects the states on free atoms' orbitals, made orthogonal by Löwdin's method, and our own script averages over energy, so counts and shares are approximate.", "A shell's centre is the mean energy of the middle 80% of its filled states, over all its element's atoms, and its marks are the means around their 10% and 90% points. Its count includes its share of the bonds, so a formally empty shell has one too.", "Energies are from the Fermi level, and states are counted down to −12 eV, or −17 for Y 4d, Ti 3d, Ge 4s and Ge 4p. A shell may have gaps between its marks, so its centre is a mean and needn't be a level. Weight in a distant band can pull a mark far out, and the centre too.", "Densities of states are of both spins, and are converged to about 5%, except beside narrow peaks and in dips. Those at the Fermi level are averaged over about 0.1 eV, so beside a steep edge they take in its tail.", "The rest of the states lies in shells that aren't named, such as most elements' outer s, or in no orbital, as between the atoms. Most metals' empty p shells aren't projected on, so their neighbours' counts and shares take in part of that weight.", "The d shell of Y is wide enough to take in part of the neighbours' states, so its weight in the filled states and at the Fermi level can be too high."], "values": {"filled_shells": {"Y 4d": {"electrons_per_atom": 2.1, "centre_eV": -2.79, "lower_mark_eV": -8.1, "upper_mark_eV": -0.5}, "Ti 3d": {"electrons_per_atom": 2.9, "centre_eV": -1.68, "lower_mark_eV": -4.7, "upper_mark_eV": -0.2}, "Ni 3d": {"electrons_per_atom": 8.9, "centre_eV": -2.13, "lower_mark_eV": -3.6, "upper_mark_eV": -1.0}, "Ge 4s": {"electrons_per_atom": 1.4, "centre_eV": -9.1, "lower_mark_eV": -11.3, "upper_mark_eV": -4.9}, "Ge 4p": {"electrons_per_atom": 3.1, "centre_eV": -3.32, "lower_mark_eV": -6.4, "upper_mark_eV": -0.9}}, "states_at_the_fermi_level_per_eV_per_atom": 0.43, "mean_states_per_eV_per_atom_in_ranges_from_the_fermi_level": {"−1.5 to 0 eV": 0.77, "−0.3 to 0 eV": 0.5, "0 to 0.3 eV": 0.31, "0 to 1.5 eV": 0.47}, "shares_at_the_fermi_level_percent": {"Ni 3d": 31, "Ti 3d": 26, "Ge 4p": 19, "Y 4d": 17, "Ge 4s": 2, "the rest": 5}, "states_at_the_fermi_level_per_eV_per_atom_of_its_element": {"Y 4d": 0.35, "Ti 3d": 1.13, "Ni 3d": 0.44, "Ge 4s": 0.019, "Ge 4p": 0.21}}, "structure": {"cell": {"a": 4.016, "c": 10.304}, "sites": [["Y", "2g", 0, 0.5, 0.2645], ["Ti", "1a", 0, 0, 0], ["Ni", "1b", 0.5, 0.5, 0], ["Ni", "2g", 0, 0.5, 0.6208], ["Ge", "1c", 0.5, 0.5, 0.5], ["Ge", "1d", 0, 0, 0.5], ["Ge", "2g", 0, 0.5, 0.8503]], "relaxed_in": "r²SCAN", "starting_structure": "a calculated one from the Alexandria database"}, "ground_state": {"method": "r²SCAN", "program": "our DFT code", "energy_above_hull_meV_per_atom": 61, "magnetic_order": "none"}, "notes_on_the_results": {"notes": ["Within 1.5 eV of the Fermi level the density of states, per eV and atom and averaged over about 0.1 eV, is highest (1.37) at the lower end of that range. Within 1.5 eV of the Fermi level it is lowest (0.20) at +1.25 eV."]}, "run_times": {"this_property": ["Our DFT code, r²SCAN single point with density of states (10 atoms, 324 k-points, 1,792-point k-mesh for the density of states): 41 s on 16 vCPUs (AMD EPYC)."]}}